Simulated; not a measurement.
{"formula": "Sc3Cu2In3", "space_group": "P-62m", "property": "orbital make-up of the electronic states", "method": {"name": "r²SCAN, with Löwdin's projections of the states", "program": "our DFT code", "known_error": "In our tests on 61 crystals, our DFT code and VASP agreed within 0.05 eV on a centre and 1 point on a share nine times in ten, but another choice of orbitals often changes a share by 10 to 60% of itself, and typically moves a centre by 0.1 eV, or by 0.3 for an early metal's d and 0.7 for a metal's p."}, "notes": ["Our DFT code projects the states on free atoms' orbitals, made orthogonal by Löwdin's method, and our own script averages over energy, so counts and shares are approximate.", "A shell's centre is the mean energy of the middle 80% of its filled states, over all its element's atoms, and its marks are the means around their 10% and 90% points. Its count includes its share of the bonds, so a formally empty shell has one too.", "Energies are from the Fermi level, and states are counted down to −12 eV, or −17 for Sc 3d, In 5s and In 5p. A shell may have gaps between its marks, so its centre is a mean and needn't be a level. Weight in a distant band can pull a mark far out, and the centre too.", "Densities of states are of both spins, and are converged to about 5%, except beside narrow peaks and in dips. Those at the Fermi level are averaged over about 0.1 eV, so beside a steep edge they take in its tail.", "The rest of the states lies in shells that aren't named, such as most elements' outer s, or in no orbital, as between the atoms. Most metals' empty p shells aren't projected on, so their neighbours' counts and shares take in part of that weight.", "The d shell of Sc is wide enough to take in part of the neighbours' states, so its weight in the filled states and at the Fermi level can be too high.", "These states are calculated without spin–orbit coupling, which would split In 5p."], "structure": {"cell": {"a": 7.238, "c": 3.475}, "sites": [["Sc", "3f", 0.4138, 0, 0], ["Cu", "2d", "1/3", "2/3", 0.5], ["In", "3g", 0.7567, 0, 0.5]], "relaxed_in": "r²SCAN", "starting_structure": "a calculated one from the Alexandria database"}, "values": {"filled_shells": {"Sc 3d": {"electrons_per_atom": 1.9, "centre_eV": -1.78, "lower_mark_eV": -4.8, "upper_mark_eV": -0.2}, "Cu 3d": {"electrons_per_atom": 9.7, "centre_eV": -3.49, "lower_mark_eV": -3.9, "upper_mark_eV": -2.9}, "In 5s": {"electrons_per_atom": 1.2, "centre_eV": -5.92, "lower_mark_eV": -8.2, "upper_mark_eV": -2.2}, "In 5p": {"electrons_per_atom": 2.5, "centre_eV": -2.66, "lower_mark_eV": -6.3, "upper_mark_eV": -0.6}}, "states_at_the_fermi_level_per_eV_per_atom": 0.51, "mean_states_per_eV_per_atom_in_ranges_from_the_fermi_level": {"−1.5 to 0 eV": 0.56, "−0.3 to 0 eV": 0.63, "0 to 0.3 eV": 0.59, "0 to 1.5 eV": 0.65}, "shares_at_the_fermi_level_percent": {"Sc 3d": 57, "In 5p": 23, "Cu 3d": 4, "In 5s": 3, "the rest": 13}, "states_at_the_fermi_level_per_eV_per_atom_of_its_element": {"Sc 3d": 0.77, "Cu 3d": 0.088, "In 5s": 0.037, "In 5p": 0.31}}, "ground_state": {"method": "r²SCAN", "program": "our DFT code", "energy_above_hull_meV_per_atom": 22, "magnetic_order": "none"}, "notes_on_the_results": {"notes": ["Within 1.5 eV of the Fermi level the density of states, per eV and atom and averaged over about 0.1 eV, is highest (0.77) at +1.30 eV. Within 1.5 eV of the Fermi level it is lowest (0.36) at −1.00 eV."]}, "run_times": {"this_property": ["Our DFT code, r²SCAN single point with density of states (8 atoms, 360 k-points, 2,299-point k-mesh for the density of states): 38 s on 4 vCPUs (AMD EPYC)."]}}